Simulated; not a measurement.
{"formula": "MnCrS4", "space_group": "P2/m", "property": "electric field gradients and quadrupole couplings", "method": {"name": "r²SCAN+rVV10", "program": "dft", "known_error": "In our tests on 74 crystals, none a known magnet or with a U, 83 quadrupole couplings lay typically 10% from the measured ones, but small ones can be far off, and in four salts with nearly degenerate d orbitals Fe's Mössbauer splittings were mostly 1.6 to 3 times too large."}, "notes": ["The gradients are for atoms at rest. Vzz is the tensor's principal value of largest size. A coupling is the size of eQVzz/h, for the isotope's tabulated quadrupole moment Q (Stone, IAEA, INDC(NDS)-0833, 2021). A site's number counts its element's sites in the structure's order.", "The gradients are those of the magnetic state, whose order, uneven filling of the orbitals or slight distortion can give a site a gradient or an asymmetry that the structure's symmetry forbids. Where it makes a site's atoms differ, the largest is given. An NQR line leaves out the hyperfine field of that order, which would split it.", "The remaining notes are on the crystal's structure and ground state.", "Without a U, r²SCAN+rVV10 can turn an insulating sulfide or selenide with moments into a metal, as r²SCAN did GaV₄S₈ in our tests, though most such metals had no gap in HSE06 either.", "r²SCAN+rVV10 can give a metal moments that are too large, or that the real one lacks, and can choose the wrong order."], "caution": "Some of these results are doubtful; see the notes after them.", "structure": {"cell": {"a": 5.829, "b": 3.378, "c": 5.33, "beta": 90.13}, "sites": [["Mn", "1a", 0, 0, 0], ["Cr", "1e", 0.5, 0.5, 0], ["S", "2m", 0.332, 0, 0.2485], ["S", "2n", 0.1628, 0.5, 0.7555]], "relaxed_in": "r²SCAN+rVV10", "starting_structure": "a calculated one from the Alexandria database"}, "values": {"sites": {"Mn": {"Vzz_1e21_V_per_m2": -0.43, "asymmetry": 0.77, "Vzz_axis": "along b", "isotope": "55Mn", "quadrupole_coupling_size_MHz": 3.39, "highest_NQR_line_MHz": 0.932}, "Cr": {"Vzz_1e21_V_per_m2": -0.34, "asymmetry": 0.58, "isotope": "53Cr", "quadrupole_coupling_size_MHz": 1.25, "highest_NQR_line_MHz": 0.658}, "S1": {"Vzz_1e21_V_per_m2": 4.83, "asymmetry": 0.29, "isotope": "33S", "quadrupole_coupling_size_MHz": 8.11, "highest_NQR_line_MHz": 4.11}, "S2": {"Vzz_1e21_V_per_m2": -4.39, "asymmetry": 0.02, "isotope": "33S", "quadrupole_coupling_size_MHz": 7.37, "highest_NQR_line_MHz": 3.68}}}, "ground_state": {"method": "r²SCAN+rVV10", "program": "dft", "energy_above_hull_meV_per_atom": 56, "magnetic_order": "ferromagnetic"}, "notes_on_the_results": {"notes": ["By Löwdin's projections, Mn's d orbitals hold 5.42 electrons, and dxy + dx²−y² − (dxz + dyz)/2 − dz² is −0.01, with z along the axis of Vzz. These counts move charge from anions to cations, so they compare only between sites with like neighbours, and to about 0.03 electron. A positive imbalance makes Vzz more positive, but uneven p orbitals, which aren't counted, often outweigh it.", "At Cr, S1 and S2, a coarser mesh of k-points may change the gradient by up to a quarter, or by 0.04 × 10²¹ V/m² where it is small."]}, "run_times": {"this_property": ["r²SCAN+rVV10 single point with electric field gradients, 2 runs (6 atoms, spin-polarised): 73 s (1,764 k-points) and 1.7 min (3,640 k-points) on 16 vCPUs (Intel Xeon).", "r²SCAN+rVV10 single point (6 atoms, 896 k-points, spin-polarised): 26 s on 16 vCPUs (AMD EPYC).", "Together these used 53 vCPU-minutes."]}}